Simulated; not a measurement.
{"formula": "MnP4O11", "space_group": "P-1", "property": "magnetic ordering temperature, exchange couplings and magnons", "method": {"name": "r²SCAN+U (U = 1.7 eV on Mn) fit to collinear orders' energies, with a classical Monte Carlo", "program": "The DFT code and UppASD 6.0.2", "known_error": "On oxides and fluorides with a U it was mostly too low, and came within a quarter of the measured ordering temperature for 7 of 9 in our first test but only 1 of 11 in a second, where it gave 0.1 to 2 times the measured one, and it was far too high for a ferromagnetic iodide."}, "notes": ["These values belong to the calculated collinear order, which may well not be the real one, and another order would have others.", "The couplings are from the energies of collinear orders, with the relaxed crystal held. 14 runs were made, in cells of up to 128 atoms. The k-meshes have 8 to 18 points.", "The model leaves out anisotropy, which can hold a collinear order against a small gain.", "The Curie–Weiss temperature is much rougher than an ordering temperature, and can have the wrong sign where couplings compete.", "A coupling's neighbours are the number of such pairs that an atom of its first site has, on average.", "With the same couplings, quantum spins S would have mean-field and Curie–Weiss temperatures (S + 1)/S times as large as these classical ones.", "With a U the couplings and magnons may still be too strong. Classical spins order too low, which can hide that in the temperature.", "An element's sites are numbered as they come in the structure.", "The remaining notes are on the crystal's structure and ground state.", "In our tests on oxides of divalent Mn or Ni, the gap in r²SCAN with a U was mostly too narrow, by up to 1.8 eV.", "r²SCAN+U can choose the wrong magnetic order, or give one to a crystal that really has none."], "caution": "Some of these results are doubtful; see the notes after them.", "values": {"curie_temperature_K": null, "mean_field_temperature_K": null, "curie_weiss_temperature_K": -1.1, "model_keeps_the_order": false, "magnon_bandwidth_meV": null, "mean_spins_with_what_they_induce_μB": {"Mn1": 5.0, "Mn2": 5.0}, "chief_couplings": [{"pair": "Mn1–Mn2", "distance_Å": 5.78, "neighbours": 1, "spins": "opposed", "J_meV": 0.02}, {"pair": "Mn1–Mn2", "distance_Å": 5.83, "neighbours": 1, "spins": "opposed", "J_meV": -0.08}, {"pair": "Mn1–Mn2", "distance_Å": 5.99, "neighbours": 1, "spins": "opposed", "J_meV": -0.11}, {"pair": "Mn1–Mn2", "distance_Å": 6.02, "neighbours": 1, "spins": "opposed", "J_meV": -0.1}, {"pair": "Mn1–Mn1", "distance_Å": 6.06, "neighbours": 1, "spins": "parallel", "J_meV": -0.03}]}, "structure": {"cell": {"a": 9.302, "b": 9.344, "c": 10.799, "alpha": 108.8, "beta": 108.62, "gamma": 90.41}, "sites": [["Mn", "2i", 0.2245, 0.2664, 0.4933], ["Mn", "2i", 0.2556, 0.7671, 0.0214], ["P", "2i", 0.0868, 0.4454, 0.7501], ["P", "2i", 0.1022, 0.2339, 0.9119], ["P", "2i", 0.1055, 0.9114, 0.768], ["P", "2i", 0.2344, 0.5807, 0.3919], ["P", "2i", 0.261, 0.9161, 0.5608], ["P", "2i", 0.4139, 0.0955, 0.2802], ["P", "2i", 0.4327, 0.245, 0.0777], ["P", "2i", 0.4447, 0.5764, 0.2355], ["O", "2i", 0.0277, 0.7542, 0.0394], ["O", "2i", 0.0469, 0.1776, 0.2969], ["O", "2i", 0.0785, 0.335, 0.6138], ["O", "2i", 0.0899, 0.5365, 0.2559], ["O", "2i", 0.0929, 0.0905, 0.7833], ["O", "2i", 0.1422, 0.3677, 0.8688], ["O", "2i", 0.1773, 0.5967, 0.8141], ["O", "2i", 0.1909, 0.8642, 0.654], ["O", "2i", 0.1893, 0.03, 0.5037], ["O", "2i", 0.2134, 0.9143, 0.9032], ["O", "2i", 0.2297, 0.5131, 0.4954], ["O", "2i", 0.2525, 0.2397, 0.0367], ["O", "2i", 0.2584, 0.7614, 0.4427], ["O", "2i", 0.2967, 0.9625, 0.2013], ["O", "2i", 0.3225, 0.6074, 0.124], ["O", "2i", 0.3688, 0.5345, 0.3375], ["O", "2i", 0.388, 0.2316, 0.384], ["O", "2i", 0.4147, 0.3171, 0.6804], ["O", "2i", 0.4336, 0.9698, 0.6467], ["O", "2i", 0.4756, 0.1483, 0.1745], ["O", "2i", 0.4915, 0.1966, 0.9621], ["O", "2i", 0.4975, 0.4121, 0.1751]], "relaxed_in": "r²SCAN+U (U = 1.7 eV on Mn)", "starting_structure": "a measured one from the Crystallography Open Database"}, "ground_state": {"method": "r²SCAN+U", "program": "dft", "energy_above_hull_meV_per_atom": 5, "magnetic_order": "ferrimagnetic", "kind_of_order_is_decided_in_this_method": false}, "notes_on_the_results": {"notes": ["They are fitted to E = −Σ J e·e over pairs of unit vectors, so a positive J favours parallel spins. There are 7 couplings, out to 6.5 Å, which take in those of longer bonds. Of the couplings, 2 are too small to tell from none, and taken as none. The fit misses the energies by 0.01 meV per spin, where those energies span 0.28 meV per spin.", "All of one atom's couplings add up to: Mn1 +0.25, Mn2 +0.27 meV. In such a sum each counts as positive where it favours this order. In the model, parallel spins lie 0.27 meV per spin above this order, with the structure held.", "Cooled in UppASD, the model ends in a spiral or canted state, 0.02 meV per spin below this order. That gain is 12.7% of the cooled state's energy. In that state the Mn1–Mn2 pairs at 5.78 Å that are opposed in this order have a mean cosine of +1.00.", "In a classical Monte Carlo (UppASD) the cooled state orders at 0.33 K, against 1.1 K in mean field. Since that state isn't the collinear order that was calculated, neither of its temperatures is given as a value. In one direction its order has next to no stiffness, since its layers or chains are hardly coupled or since couplings cancel, and a lone layer or chain of such spins never quite orders. So the Monte Carlo's figure is only an estimate: the temperature at which the order spreads across the finite sample that was simulated, or across one of its layers. Whether and where the real crystal orders would depend on its anisotropy and on quantum fluctuations, which are left out.", "The remaining notes are on the crystal's structure and ground state.", "The crystal lies 5 meV per atom above another structure of this formula, a measured one (COD 8104075) in space group P2_1/c.", "The magnetic order is undecided, since the lowest states are too close to rank with confidence. Its opposed Mn moments are equal, as in an antiferromagnet, and it counts as ferrimagnetic only because no symmetry relates their sites."]}, "run_times": {"this_property": ["r²SCAN+U single point, 14 runs (spin-polarised): from 25 s (64 atoms, 18 k-points) to 54 s (128 atoms, 9 k-points) on 16 vCPUs (AMD EPYC), summing to 9.5 min.", "UppASD, classical Heisenberg Monte Carlo temperature scan with the model's ground state (4 spins and 9 couplings per cell, supercells of some thousands of spins): 2.0 min on 16 vCPUs (AMD EPYC).", "Together these used 3.0 vCPU-hours."]}}